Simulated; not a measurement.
{"formula": "Er", "space_group": "P6_3/mmc", "property": "electron–phonon coupling and superconductivity", "method": {"name": "An attempt at harmonic phonons and their coupling to the electrons by linear response in r²SCAN, without spin–orbit coupling, and then at the isotropic Eliashberg equations, with an assumed μ* of 0.13, the conventional value (arXiv:cond-mat/9604124), which we take at the phonons' root mean square energy", "program": "our DFT code", "known_error": "In our tests on 39 superconductors it gave 0.3 to 5.5 times the measured transition temperature, and typically 1.3 times, on 20 its λ was typically 1.5 times the value inferred from experiment, and a few metals that hardly superconduct, or don't, got transitions of up to 12 K, but no crystal in those tests has 4f moments."}, "notes": ["The 4f moments of Er, which would break the pairs and could remove any transition, are left out.", "The remaining notes are on the crystal's structure and ground state.", "Er is calculated as trivalent, with its 4f electrons held in the core, so their moment and levels are left out. Its PAW file is pslibrary's, regenerated with an added f projector that was set by agreement with VASP.", "r²SCAN can give a metal moments that are too large, or that the real one lacks, and can choose the wrong order."], "caution": "Some of these results are doubtful; see the notes after them.", "structure": {"cell": {"a": 3.553, "c": 5.693}, "sites": [["Er", "2c", "1/3", "2/3", 0.25]], "relaxed_in": "r²SCAN", "starting_structure": "a measured one from the Crystallography Open Database"}, "values": {"electron_phonon_coupling_lambda": null, "superconducting_temperature_without_4f_moments_K": null}, "measured": ["The measured resistivity is 86 μΩ cm, at room temperature, on a polycrystal (quoted by Wikipedia).", "A measured resistivity includes scattering by defects, and in a magnet by spins."], "ground_state": {"method": "r²SCAN", "program": "our DFT code", "energy_above_hull_meV_per_atom": 0, "magnetic_order_without_4f_moments": "ferromagnetic"}, "notes_on_the_results": {"notes": ["No value is given. The ground state has moments, which a run in PBEsol didn't keep, and this calculation is of the crystal without them.", "The run's numbers follow all the same. They may be far off.", "Our DFT code relaxed the crystal again in r²SCAN, where its volume is 0.9% smaller and its cell's proportions change by 4%. Linear response gave its harmonic phonons and their coupling to the electrons, on a mesh that stands for a supercell 14 Å wide. The electrons' smearing of 0.4 eV, with which the phonons were calculated, can hide a weak charge-density wave. For the sums over the Fermi surface, the phonons and their coupling were interpolated onto a much denser mesh.", "Coupling: λ = 0.73, with 1.57 states per eV per atom at r²SCAN's Fermi level. The phonons that couple have a logarithmic mean of 8.2 meV and a root mean square of 9.0 meV, so λ⟨ω²⟩ = 59 meV². That product goes inversely as the mass of the atoms that move, so it weighs light atoms most, and compares the strength of scattering only between crystals of like masses. The highest phonon is 15.2 meV.", "Phonons under 8.2 meV give half of λ. By wavevector, the 39% of the zone that couples most strongly gives half. The three lowest of the 6 branches give 66%.", "Transition: the isotropic Eliashberg equations give 2.7 K with an assumed repulsion of μ* = 0.13 at the phonons' root mean square energy, 3.6 K with 0.10 and 2.0 K with 0.16. McMillan's formula gives 2.9 K, and Allen and Dynes's 2.9 K.", "The anisotropic equations, which let the gap vary over the Fermi surface as it can in a clean crystal, and follow the density of states away from the Fermi level, give 3.0 K. At a quarter of that temperature, the middle 90% of the states at the Fermi level have gaps of 0.34 to 0.58 meV, a spread of 53% of their mean.", "The coupling makes the electrons 1 + λ = 1.73 times as heavy, and with that their heat capacity over the temperature is γ = 6.40 mJ/(mol K²) per formula unit. The bands alone give a plasma energy of E = 4.3 eV and a Fermi speed of v = 0.37 × 10⁶ m/s, in the mean over directions. Without defects, the London penetration depth is then ħc√(1 + λ)/E = 61 nm. Mitrović's fit gives a superconducting gap of Δ = 0.423 meV for the isotropic transition, and so a coherence length of ħv/(πΔ(1 + λ)) = 106 nm.", "With an eighth of the points on the mesh for the Fermi surface, λ comes out within 1%, and the transition within 0.1 K. The full mesh's density of states is within 3% of the converged one. The phonons' own mesh wasn't refined. At q = (0, 0, 0.5) and q = (0.5, 0, 0.5) in the reciprocal axes of the cell that is given, where a distortion would double the primitive cell, the phonons are merely interpolated, so an instability there could be missed."]}, "run_times": {"this_property": ["Our DFT code, r²SCAN single point (2 atoms, 196 k-points): 3 s on 4 vCPUs (Intel Xeon).", "Our DFT code, r²SCAN relaxation, 2 runs (2 atoms): 7 s (1,764 k-points, 5 steps) and 11 s (4,332 k-points, 2 steps) on 4 vCPUs.", "Our DFT code, r²SCAN DFPT electron–phonon coupling with its ground state, Boltzmann resistivity and Eliashberg equations (2 atoms, 1,296 k-points, 48-point q-mesh, 24,576-point fine k- and q-mesh): 8.6 min on 16 vCPUs (Intel Xeon).", "Together these used 2.3 vCPU-hours."]}}